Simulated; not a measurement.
{"formula": "Cu3SbSe4", "space_group": "I-42m", "property": "relaxed structure and ground state", "method": {"name": "r²SCAN", "program": "dft", "spin_orbit_shift_from": {"band gap": "r²SCAN+SOC", "formation energy": "r²SCAN+SOC"}, "in_general": "The crystal is relaxed with density functional theory in a plane-wave PAW code, using r²SCAN, a meta-GGA functional, with spin. DFT starts from a learned potential's guess (PET-MAD or PET-OMat) where that lies near the starting structure, and from the starting structure too where the guess goes far. A few collinear magnetic orders are tried wherever a moment survives, and the relaxation keeps the starting symmetry unless such an order lowers it. All this is at 0 K, for perfectly ordered crystals, without zero-point energy, spin–orbit coupling, a Hubbard U or long-range dispersion forces."}, "values": {"volume_Å3_per_atom": 22.63, "density_g_per_cm3": 5.76, "formation_energy_eV_per_atom": -0.233, "cohesive_energy_eV_per_atom": 3.28, "band_gap_eV": 0.0, "formation_energy_with_spin_orbit_eV_per_atom": -0.231, "band_gap_with_spin_orbit_eV": 0.0, "magnetic_order": "none"}, "structure": {"cell": {"a": 5.664, "c": 11.286}, "sites": [["Cu", "2a", 0, 0, 0], ["Cu", "4d", 0, 0.5, 0.25], ["Sb", "2b", 0, 0, 0.5], ["Se", "8i", 0.2343, 0.2343, 0.1337]], "relaxed_in": "r²SCAN", "starting_structure": "a measured one from the Crystallography Open Database", "before_relaxation": {"space_group": "I-42m", "cell": {"a": 5.661, "c": 11.28}, "sites": [["Cu", "2a", 0, 0, 0], ["Cu", "4d", 0, 0.5, 0.25], ["Sb", "2b", 0, 0, 0.5], ["Se", "8i", 0.2421, 0.2421, 0.1313]]}}, "measured": ["Measured at an unlisted temperature: a = 5.661 Å and c = 11.280 Å (Zeitschrift für Kristallographie 209, 685, 1994; COD 8104120). The relaxed volume is 0.2% larger. In the measured cell, the relaxed fractional coordinates put every atom within 0.07 Å of its measured place."], "notes_on_the_results": {"notes": ["Relaxed Cu₃SbSe₄: space group I-42m, 8 atoms in the primitive cell, 22.63 Å³ per atom, 5.76 g/cm³", "Neighbours: Cu1 has 4 Se at 2.41 Å [CuSe₄ tetrahedron, angles 102 to 113°]. Cu2 has 4 Se at 2.40 Å [CuSe₄ tetrahedron, angles 107 to 114°]. Sb has 4 Se at 2.61 Å [SbSe₄ tetrahedron]. Se has 3 Cu (2 at 2.40 and 1 at 2.41 Å) and 1 Sb at 2.61 Å. The shortest Cu–Cu distance is 4.00 Å and Cu–Sb 4.00 Å.", "Formation energy: −0.233 eV per atom, from fcc Cu (space group Fm-3m), rhombohedral Sb (space group R-3m) and trigonal Se (space group P3_121).", "Magnetism: no moments. No lower state came from starting with parallel spins.", "Band gap (r²SCAN): none, as the valence and conduction bands overlap, by at least 0.48 eV. The density of states at the Fermi level, averaged over about 0.1 eV, is 0.24 per eV per atom.", "Band gap in r²SCAN, with spin–orbit coupling: none, as the valence and conduction bands overlap by at least 0.50 eV. Without it there is none, as they overlap by at least 0.48 eV. The two overlaps come from different k-points, so a change in them needn't all be the coupling's. The coupling lowers the density of states at the Fermi level by 0.01 per eV per atom, to 0.23.", "In r²SCAN the coupling raises the formation energy by 0.002 eV per atom, to −0.231."]}, "run_times": {"this_calculation": ["r²SCAN single point, 5 runs (8 atoms): from 16 s (200 k-points, light settings) to 88 s (200 k-points, spin-polarised, light settings) on 4 vCPUs (AMD EPYC), summing to 3.0 min.", "r²SCAN relaxation (8 atoms, 200 k-points, 3 steps): 30 s on 4 vCPUs (AMD EPYC).", "r²SCAN single point with band energies, 3 runs (8 atoms, 245 k-points): from 13 s (bands at 8 k-points) to 49 s (bands at 114 k-points) on 4 vCPUs (AMD EPYC), summing to 89 s.", "r²SCAN single point with band energies (8 atoms, 245 k-points, bands at 392 k-points): 22 s on 16 vCPUs (AMD EPYC).", "r²SCAN single point with density of states (8 atoms, 5×5×5 k-mesh, 10×10×10 k-mesh for the density of states): 25 s on 4 vCPUs (Intel Xeon 6975P-C).", "r²SCAN+SOC single point with density of states (8 atoms, 5×5×5 k-mesh, 10×10×10 k-mesh for the density of states): 55 s on 16 vCPUs (AMD EPYC).", "r²SCAN+SOC single point with band energies (8 atoms, 5×5×5 k-mesh, bands at 11 k-points): 86 s on 4 vCPUs (AMD EPYC).", "Together these used 48 vCPU-minutes."]}}